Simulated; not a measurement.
{"formula": "BiCrTeO6", "space_group": "P-31c", "property": "shifts of the vibrations at Γ with pressure", "method": {"name": "harmonic modes at Γ, from force constants by displacements in r²SCAN+U, in cells with 2% less and more volume, with the shape and atoms relaxed, in the same magnetic order", "program": "The DFT code, with our own scripts for the modes and their slopes", "known_error": "We haven't tested a magnet's slopes against measurement, but in 14 insulators without moments, half of 62 measured slopes, all under 10 cm⁻¹ per GPa, were met within 0.4."}, "notes": ["A Grüneisen parameter is −d ln ν/d ln V, and a slope is that times the frequency over the bulk modulus, both at zero pressure and 0 K.", "In our tests, two codes' Grüneisen parameters differed by up to 0.15 for lines above 170 cm⁻¹, and mostly by up to 0.4 for those from 90 to 150, and none under 90 was compared. For a line near 90 cm⁻¹ that pressure softens fast, they were −5.9 and −4.4.", "Polar modes are taken at their transverse frequencies.", "The magnetic order lowers the symmetry, and so splits some lines. Their means are given.", "The vibrations are calculated without spin–orbit coupling, which can shift them with such heavy atoms.", "The remaining notes are on the crystal's structure and ground state.", "In our tests on oxides, the gap in r²SCAN with a U missed measured ones by 0.5 eV on average, and was about as often too wide as too narrow.", "With spin–orbit coupling a gap in r²SCAN+U is usually too narrow, so it needn't be nearer the real one than the gap without.", "r²SCAN+U can choose the wrong magnetic order, or give one to a crystal that really has none."], "caution": "The crystal's structure or ground state is in some doubt; see the notes after the results.", "structure": {"cell": {"a": 5.179, "c": 9.972}, "sites": [["Bi", "2b", 0, 0, 0], ["Cr", "2c", "1/3", "2/3", 0.25], ["Te", "2d", "2/3", "1/3", 0.25], ["O", "12i", 0.008, 0.3732, 0.6426]], "relaxed_in": "r²SCAN+U (U = 1 eV on Cr)", "starting_structure": "a calculated one from the Materials Project"}, "values": {"highest_mode_slope_cm-1_per_GPa": 4.7, "highest_mode_gruneisen_parameter": 0.97, "least_gruneisen_parameter_of_modes_from_50_cm-1": -0.78, "modes": [{"frequency_cm-1": 77, "symmetry": "Eu", "allowed_in": "infrared", "gruneisen_parameter": 3.1, "slope_cm-1_per_GPa": 1.7, "kinetic_energy_and_motion": "Bi 99%"}, {"frequency_cm-1": 101, "symmetry": "Eg", "allowed_in": "Raman", "gruneisen_parameter": 2.3, "slope_cm-1_per_GPa": 1.6, "kinetic_energy_and_motion": "Te 48%, O 33%, Cr 19%"}, {"frequency_cm-1": 106, "symmetry": "Eu", "allowed_in": "infrared", "gruneisen_parameter": 4.2, "slope_cm-1_per_GPa": 3.0, "kinetic_energy_and_motion": "Bi 57%, Te 18%, O 17%"}, {"frequency_cm-1": 108, "symmetry": "A2u", "allowed_in": "infrared", "gruneisen_parameter": 3.2, "slope_cm-1_per_GPa": 2.3, "kinetic_energy_and_motion": "Bi 54%, O 29%"}, {"frequency_cm-1": 132, "symmetry": "A2g", "allowed_in": "neither Raman nor infrared", "gruneisen_parameter": 0.9, "slope_cm-1_per_GPa": 0.8, "kinetic_energy_and_motion": "Te 52%, O 37%"}, {"frequency_cm-1": 148, "symmetry": "A1u", "allowed_in": "neither Raman nor infrared", "gruneisen_parameter": 0.9, "slope_cm-1_per_GPa": 0.9, "kinetic_energy_and_motion": "Bi 99%"}, {"frequency_cm-1": 202, "symmetry": "A2u", "allowed_in": "infrared", "gruneisen_parameter": 0.36, "slope_cm-1_per_GPa": 0.5, "kinetic_energy_and_motion": "O 58%, Cr 31%"}, {"frequency_cm-1": 207, "symmetry": "Eu", "allowed_in": "infrared", "gruneisen_parameter": -0.78, "slope_cm-1_per_GPa": -1.1, "kinetic_energy_and_motion": "O 97%"}, {"frequency_cm-1": 212, "symmetry": "A2g", "allowed_in": "neither Raman nor infrared", "gruneisen_parameter": 0.11, "slope_cm-1_per_GPa": 0.1, "kinetic_energy_and_motion": "Cr 63%, Te 26%"}, {"frequency_cm-1": 224, "symmetry": "A2u", "allowed_in": "infrared", "gruneisen_parameter": 0.86, "slope_cm-1_per_GPa": 1.3, "kinetic_energy_and_motion": "O 45%, Te 34%, Cr 18%"}, {"frequency_cm-1": 239, "symmetry": "Eg", "allowed_in": "Raman", "gruneisen_parameter": 0.19, "slope_cm-1_per_GPa": 0.3, "kinetic_energy_and_motion": "O 96%"}, {"frequency_cm-1": 302, "symmetry": "A2g", "allowed_in": "neither Raman nor infrared", "gruneisen_parameter": 1.17, "slope_cm-1_per_GPa": 2.4, "kinetic_energy_and_motion": "O 85%"}, {"frequency_cm-1": 307, "symmetry": "A1u", "allowed_in": "neither Raman nor infrared", "gruneisen_parameter": -0.31, "slope_cm-1_per_GPa": -0.7, "kinetic_energy_and_motion": "O 100%"}, {"frequency_cm-1": 317, "symmetry": "Eu", "allowed_in": "infrared", "gruneisen_parameter": 0.08, "slope_cm-1_per_GPa": 0.2, "kinetic_energy_and_motion": "O 87%"}, {"frequency_cm-1": 333, "symmetry": "Eg", "allowed_in": "Raman", "gruneisen_parameter": 0.34, "slope_cm-1_per_GPa": 0.8, "kinetic_energy_and_motion": "O 81%, Te 19%"}, {"frequency_cm-1": 347, "symmetry": "A1g", "allowed_in": "Raman", "gruneisen_parameter": 0.39, "slope_cm-1_per_GPa": 0.9, "kinetic_energy_and_motion": "O 100%"}, {"frequency_cm-1": 364, "symmetry": "Eu", "allowed_in": "infrared", "gruneisen_parameter": 0.77, "slope_cm-1_per_GPa": 1.9, "kinetic_energy_and_motion": "Cr 49%, Te 33%, O 18%"}, {"frequency_cm-1": 374, "symmetry": "Eg", "allowed_in": "Raman", "gruneisen_parameter": 0.77, "slope_cm-1_per_GPa": 1.9, "kinetic_energy_and_motion": "Cr 62%, Te 22%, O 17%"}, {"frequency_cm-1": 442, "symmetry": "Eu", "allowed_in": "infrared", "gruneisen_parameter": 1.46, "slope_cm-1_per_GPa": 4.4, "kinetic_energy_and_motion": "O 77%, Cr 22%; stretches Cr–O"}, {"frequency_cm-1": 479, "symmetry": "Eg", "allowed_in": "Raman", "gruneisen_parameter": 1.36, "slope_cm-1_per_GPa": 4.4, "kinetic_energy_and_motion": "O 88%; stretches Cr–O"}, {"frequency_cm-1": 491, "symmetry": "Eu", "allowed_in": "infrared", "gruneisen_parameter": 1.14, "slope_cm-1_per_GPa": 3.8, "kinetic_energy_and_motion": "O 91%; stretches Cr–O"}, {"frequency_cm-1": 506, "symmetry": "Eg", "allowed_in": "Raman", "gruneisen_parameter": 1.17, "slope_cm-1_per_GPa": 4.0, "kinetic_energy_and_motion": "O 93%; stretches Cr–O"}, {"frequency_cm-1": 508, "symmetry": "A2u", "allowed_in": "infrared", "gruneisen_parameter": 1.04, "slope_cm-1_per_GPa": 3.6, "kinetic_energy_and_motion": "O 58%, Cr 32%; stretches Cr–O"}, {"frequency_cm-1": 533, "symmetry": "Eu", "allowed_in": "infrared", "gruneisen_parameter": 0.96, "slope_cm-1_per_GPa": 3.5, "kinetic_energy_and_motion": "O 99%; stretches Te–O"}, {"frequency_cm-1": 548, "symmetry": "A2g", "allowed_in": "neither Raman nor infrared", "gruneisen_parameter": 1.12, "slope_cm-1_per_GPa": 4.2, "kinetic_energy_and_motion": "O 88%; stretches Cr–O"}, {"frequency_cm-1": 579, "symmetry": "A2u", "allowed_in": "infrared", "gruneisen_parameter": 1.08, "slope_cm-1_per_GPa": 4.3, "kinetic_energy_and_motion": "O 91%; stretches Te–O"}, {"frequency_cm-1": 584, "symmetry": "A1g", "allowed_in": "Raman", "gruneisen_parameter": 0.96, "slope_cm-1_per_GPa": 3.8, "kinetic_energy_and_motion": "O 100%; stretches Cr–O"}, {"frequency_cm-1": 588, "symmetry": "A1u", "allowed_in": "neither Raman nor infrared", "gruneisen_parameter": 0.97, "slope_cm-1_per_GPa": 3.9, "kinetic_energy_and_motion": "O 100%; stretches Cr–O"}, {"frequency_cm-1": 590, "symmetry": "Eg", "allowed_in": "Raman", "gruneisen_parameter": 1.14, "slope_cm-1_per_GPa": 4.6, "kinetic_energy_and_motion": "O 97%; stretches Te–O"}, {"frequency_cm-1": 622, "symmetry": "Eu", "allowed_in": "infrared", "gruneisen_parameter": 1.02, "slope_cm-1_per_GPa": 4.3, "kinetic_energy_and_motion": "O 94%; stretches Te–O"}, {"frequency_cm-1": 666, "symmetry": "Eg", "allowed_in": "Raman", "gruneisen_parameter": 1.11, "slope_cm-1_per_GPa": 5.0, "kinetic_energy_and_motion": "O 94%; stretches Te–O"}, {"frequency_cm-1": 679, "symmetry": "A1u", "allowed_in": "neither Raman nor infrared", "gruneisen_parameter": 0.93, "slope_cm-1_per_GPa": 4.3, "kinetic_energy_and_motion": "O 99%; stretches Te–O"}, {"frequency_cm-1": 688, "symmetry": "A1g", "allowed_in": "Raman", "gruneisen_parameter": 0.96, "slope_cm-1_per_GPa": 4.5, "kinetic_energy_and_motion": "O 100%; stretches Te–O"}, {"frequency_cm-1": 711, "symmetry": "A2g", "allowed_in": "neither Raman nor infrared", "gruneisen_parameter": 0.97, "slope_cm-1_per_GPa": 4.7, "kinetic_energy_and_motion": "O 79%; stretches Te–O"}], "bulk_modulus_GPa": 147, "percent_change_of_axes_for_1_percent_of_volume": {"a": 0.22, "c": 0.56}}, "ground_state": {"method": "r²SCAN+U", "program": "dft", "energy_above_hull_meV_per_atom": 0, "magnetic_order": "antiferromagnetic"}, "notes_on_the_results": {"notes": ["A separate calculation of its harmonic spectrum, by frozen waves, found no imaginary mode at its own wavevectors.", "The remaining notes are on the crystal's structure and ground state.", "The ground state's band edges weren't searched for again with spin–orbit coupling, so its gap with that may be too wide."]}, "run_times": {"this_property": ["r²SCAN+U relaxation in a fixed cell, 7 runs (36 atoms, 90 k-points, spin-polarised): from 36 s (2 steps) to 80 s (5 steps) on 16 vCPUs (AMD EPYC), summing to 7.2 min.", "r²SCAN+U finite-difference Γ-point phonons with their ground state, 3 runs (36 atoms, 45 k-points, spin-polarised): 12 to 49 min each on 16 vCPUs, summing to 83 min.", "Together these used 24 vCPU-hours."]}}